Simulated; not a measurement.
{"formula": "SrZnOSe", "space_group": "Cmc2_1", "property": "Pockels effect", "method": {"name": "r²SCAN perturbation theory for χ⁽²⁾, the Raman tensors, the Born charges and the vibrations at Γ, in a clamped cell at 0 K and at low optical frequency", "program": "The DFT code, with our own scripts for combining those by Veithen, Gonze and Ghosez's formula", "known_error": "In our tests on ten bulk crystals with gaps over 1.5 eV in r²SCAN, a main entry was typically 16% from the measured one and 0.6 to 1.3 times it, but three or four times off against films of AlN and GaN, and other entries were rougher."}, "notes": ["r is in Voigt's notation, with x, y and z along a, b and c. Symmetry gives the entries that aren't listed, and all change sign in the inverted crystal.", "Each largest value is over all polarisations of the light and directions of the field. The field's sense, which isn't given, is the one that makes r positive, and its parts' signs follow that.", "A field E changes the refractive index n by −n³rE/2.", "r²SCAN can make the gap of an oxide of Zn far too narrow and the electrons' response too large, as in our tests it made ZnO's d₃₃ three times what Zu et al. (arXiv:2304.14532) measured.", "The remaining notes are on the crystal's structure and ground state.", "The gap in r²SCAN is typically 20 to 30% too narrow, by our tests."], "caution": "The crystal's structure or ground state is in some doubt; see the notes after the results.", "structure": {"cell": {"a": 4.055, "b": 13.526, "c": 6.13}, "sites": [["Sr", "4a", 0, 0.1484, 0], ["Zn", "4a", 0, 0.4393, 0.0967], ["O", "4a", 0, 0.4432, 0.4184], ["Se", "4a", 0, 0.1629, 0.4999]], "relaxed_in": "r²SCAN", "starting_structure": "a calculated one from the Open Quantum Materials Database"}, "values": {"largest_r_pm_per_V": 1.46, "largest_n3r_pm_per_V": 13.2, "largest_n3r_over_the_permittivity_along_the_field_pm_per_V": 1.66, "of_the_largest_r": {"light_polarised": "along c", "field": "along c", "electrons_part_pm_per_V": 0.61, "ions_part_pm_per_V": 0.85, "clamped_permittivity_along_the_field": 7.95, "vibrations_that_give_most": [{"frequency_cm-1": 175, "part_pm_per_V": 0.52, "kinetic_energy": "49% on Se and 46% on Sr"}, {"frequency_cm-1": 201, "part_pm_per_V": 0.34, "kinetic_energy": "66% on Zn, 22% on Se and 11% on Sr"}, {"frequency_cm-1": 352, "part_pm_per_V": 0.17, "kinetic_energy": "91% on O"}]}, "r_pm_per_V": {"r33": -1.46, "r23": -0.9, "r51": 0.7, "r13": 0.64, "r42": -0.59}, "electrons_parts_pm_per_V": {"r33": -0.61, "r23": 0.05, "r51": 0.37, "r13": 0.31, "r42": 0.05}, "ions_parts_pm_per_V": {"r33": -0.85, "r23": -0.95, "r51": 0.33, "r13": 0.33, "r42": -0.64}, "refractive_indices_for_light_polarised": {"along a": 2.268, "along b": 2.083, "along c": 2.082}}, "ground_state": {"method": "r²SCAN", "program": "dft", "energy_above_hull_meV_per_atom": 21, "magnetic_order": "none"}, "notes_on_the_results": {"notes": ["The electrons' response keeps r²SCAN's own gap, which is about 2.6 eV on its k-mesh, though a mesh can miss the band edges. The cell is clamped, as above its acoustic resonances, so the part that a piezoelectric strain adds is left out.", "The product n³r is largest for about the same light and field as r.", "The ratio of n³r to the clamped permittivity along the field is largest for about the same light and field as r.", "The remaining notes are on the crystal's structure and ground state.", "Another structure of this formula, one from OQMD in space group P6_3mc, lies 21 meV per atom below the crystal."]}, "run_times": {"this_property": ["r²SCAN DFPT Raman tensors and χ⁽²⁾ with their ground state (8 atoms, 144 k-points, 486-point k-mesh for the density and further k-points of its own for the field's response): 87 s on 16 vCPUs (AMD EPYC).", "r²SCAN DFPT Γ-point phonons, permittivity and Born charges with their ground state (8 atoms, 120 k-points, further k-points of its own for the field's response): 77 s on 16 vCPUs (Intel Xeon).", "Together these used 44 vCPU-minutes."]}}